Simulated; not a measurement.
{"formula": "Ca5Au2N4", "space_group": "P4/ncc", "property": "effective masses", "method": {"name": "r²SCAN without spin–orbit coupling or phonons, as the bare bands' conductivity masses, averaged over each edge's carriers at 300 K", "program": "The DFT code and BoltzTraP2 26.3.1"}, "notes": ["A carrier's mass is the harmonic mean over directions.", "The distance to the next band is the least at one k-point, among the states within 0.1 eV of the edge.", "Spin–orbit coupling on its heavy atoms can change the masses markedly.", "Spin–orbit coupling splits a degenerate valence top, and can make the holes' density-of-states mass lighter.", "Coordinates of k are in the reciprocal axes of the conventional cell."], "caution": "Some of these results are doubtful; see the notes after them.", "values": {"electron_mass_mₑ": 0.98, "electron_masses_by_direction_mₑ": {"in the ab plane": 0.72, "along c": 3.4}, "electron_density_of_states_mass_mₑ": 1.5, "effective_density_of_conduction_states_at_300_K_per_cm3": 4.8e+19, "conduction_bottom_at": "near k = (0, 0, 0.41)", "distance_to_the_next_conduction_band_eV": 0.0, "hole_mass_mₑ": 4.4, "hole_masses_by_direction_mₑ": {"in the ab plane": 16, "along c": 1.8}, "hole_density_of_states_mass_mₑ": 14, "effective_density_of_valence_states_at_300_K_per_cm3": 1.4e+21, "valence_top_at": "Γ", "distance_to_the_next_valence_band_eV": 0.0}, "structure": {"origin_choice": 2, "cell": {"a": 7.946, "c": 13.075}, "sites": [["Ca", "4c", 0.25, 0.25, 0.1325], ["Ca", "16g", 0.0767, 0.6338, 0.0855], ["Au", "8f", 0.092, 0.908, 0.25], ["N", "16g", 0.0505, 0.6382, 0.9045]], "relaxed_in": "r²SCAN", "starting_structure": "a calculated one from the Materials Project"}, "ground_state": {"method": "r²SCAN", "program": "dft", "energy_above_hull_meV_per_atom": 20, "magnetic_order": "none"}, "notes_on_the_results": {"notes": ["Two bands meet at the valence top, to within 5 meV.", "The gap of these bands, 0.54 eV, is well under HSE06's with spin–orbit coupling, 1.07, so their edges may be other states than the real ones, or have other shapes.", "The remaining notes are on the crystal's structure and ground state.", "At its size, the gap in r²SCAN is typically 20 to 40% too narrow, by our tests, and can be under half the real one."], "on_the_method": {"known_error": "We have no test on bands as narrow as its holes', whose masses depend strongly on the functional, and whose real carriers often hop as small polarons."}}, "run_times": {"this_property": ["r²SCAN single point with band energies, 6 runs (44 atoms, 36 k-points): from 49 s (bands at 15 k-points) to 3.8 min (bands at 320 k-points) on 16 vCPUs (Intel Xeon), summing to 14 min.", "BoltzTraP2, band interpolation and Boltzmann transport (44 atoms, 14 bands, 364 irreducible k-points): 6 s on 4 vCPUs (AMD EPYC).", "Together these used 3.7 vCPU-hours."]}}